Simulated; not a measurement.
{"title": "SiH₄(g) → SiH₃* + H*, at two bonded surface atoms (bare In and bare P) on InP(111)A-2×2", "sort": "dissociative adsorption", "process": "epitaxy on InP from the vapour, or its doping, pretreatment or contamination", "equation": "SiH₄(g) → SiH₃* + H*", "surface": "InP(111)A-2×2: one In vacancy in each 2×2 unit. It is clean. The site is two bonded surface atoms (In and P), which are bare. In the equation, * marks a group on the surface.", "molecules": ["silane"], "series": [{"series": "dissociative adsorption, as the face changes (reaction: SiH₄(g) → SiH₃* + H*; crystal: InP; cover of the other sites: none)", "what_changes": "the face", "here": "(111)A-2×2, at two bonded surface atoms (bare In and bare P)"}, {"series": "dissociative adsorption, as the crystal changes (reaction: SiH₄(g) → SiH₃* + H*; face: (111)A-2×2; cover of the other sites: none; site: two bonded surface atoms)", "what_changes": "the crystal", "here": "InP, at two bonded surface atoms (bare In and bare P)"}, {"series": "dissociative adsorption, as the reaction changes (crystal: InP; face: (111)A-2×2; cover of the other sites: none; at two bonded surface atoms (bare In and bare P))", "what_changes": "the reaction", "here": "SiH₄(g) → SiH₃* + H*"}], "method": {"slab": "The slab has 8 atomic layers, and was built at the bulk's r²SCAN+rVV10 lattice constants. Its lowest two layers are held, as is the underside's ending of H on three dangling bonds in four. The top's reconstruction and cover were chosen, and weren't tested against others. For this record DFT relaxed all but the 33 held atoms of the slab's 102 (In₄₅P₄₈H₉), in a periodic cell of 14.42 by 14.42 Å at 60° (1.80 nm²) that is 30 Å high.", "dft": "Plane-wave PAW DFT in our DFT code, with a cutoff of 510 eV (around which the plane waves fade out), a 2×2 mesh of k-points shifted from Γ by 0.5 and 0.5 of a step, Gaussian smearing of 0.02 eV and a dipole correction. Each gas is one molecule in a box, at the same cutoff. Structures were converged on r²SCAN+rVV10's own forces, to 0.03 eV/Å unless a doubt says otherwise, by our optimiser, in which a learned potential only chooses the next point. Each energy is then a single point with a search for lower electronic states, magnetic ones included. The values in HSE06-D3(BJ), rev-vdW-DF2, RPBE and ωB97M-V are such single points on r²SCAN+rVV10's structures, and not those methods' own minima or saddles. RPBE has no dispersion term, so can put a state that dispersion binds, as it does a large adsorbed molecule, far too high.", "search": "Paths were searched with the potential PET-MAD (PET-MAD-S 1.6, learned from r²SCAN without spin), with D3(BJ) added. From 2 choices of reacting atoms it relaxed 117 poses with the bonds half made, tried to climb from 17 of them to saddles, and drove the bonds from 10 other starts, and found 23 paths, repeats included. The choices were of these sorts: SiH₃ goes to the In atom and H to the P atom; SiH₃ goes to the P atom and H to the In atom. 3 of the lowest paths were then tried in DFT. The record gives one that runs downhill from the gas if there is one, and otherwise the lowest, preferring those without side reactions. Each saddle has a negative curvature in DFT, and was followed down on both sides. A lower path, or another reaction altogether, may exist. Any barrier between the gas and the path's start wasn't searched for in DFT.", "zero_point_terms": "They are harmonic, from the vibrations of 11 atoms at and around the reacting bonds, with all the others held. Each is for r²SCAN+rVV10's own states, and needn't suit a method whose value is between others.", "warnings": "The optimiser's points go through the program's interface for dynamics, which can warn of a trajectory's energy whenever the search jumps to an unrelated structure. A real change of electronic state at a given structure shows against its single point, and is then listed as a doubt."}, "known_errors": ["This sort of step missed our check against measurements. Against 3 measured activation energies of hydrides' and HCl's sticking on Si(001) and Ge(001), with zero-point terms added and the lowest of our mechanisms for each, r²SCAN+rVV10 was off by 0.33 eV on average (98% of their mean size), and too low in each. On the same structures the error was 0.26 eV (77%) in HSE06-D3(BJ), 0.21 eV (62%) in rev-vdW-DF2, 0.19 eV (57%) in RPBE. An apparent activation energy of sticking is only a rough measure of the saddle's energy from the gas.", "In 94 random steps of this kind, a second search with two to four times the tries found a path more than 0.1 eV lower, or one with no barrier, in 6, where barriers averaged 1.0 eV. Six slower ones hadn't ended, and neither search can find a mechanism that wasn't among its routes.", "On our structures, mostly of non-metals, VASP's single points repeated 133 of r²SCAN+rVV10's barriers to 0.008 eV on average (1% of their mean size), and 159 reaction energies to 0.012 eV (1%). A finer k-mesh moved such values by under 0.01 eV on average (under 1%), and by 0.17 eV at most.", "Energies are electronic ones, extrapolated to no smearing, with no zero-point, thermal or entropy terms and no spin–orbit coupling. They hold for this slab and coverage, and the slab's size wasn't varied for this case."], "reacting_bonds": {"site_and_mechanism": "SiH₃ goes to the P atom and H to the In atom", "bonds_to_form": ["Si103–P13", "H104–In4"], "bonds_to_break": ["Si103–H104"]}, "outcome": "One saddle was found on the path.", "values": [{"quantity": "barrier", "definition": "The energy of the saddle less that of the path's start.", "eV": {"r²SCAN+rVV10": 1.01, "HSE06-D3(BJ)": 0.97, "rev-vdW-DF2": 1.05, "RPBE": 1.16, "ωB97M-V": 1.21}, "agreement": "The slab's 4 methods with dispersion span 0.24 eV, or 24% of r²SCAN+rVV10's value.", "zero_point_term_to_add_eV": {"r²SCAN+rVV10": -0.03}}, {"quantity": "saddle's energy from the gas", "definition": "The energy of the saddle less that of the reactants apart. It's negative where the saddle lies below the gas's level.", "eV": {"r²SCAN+rVV10": 0.76, "HSE06-D3(BJ)": 0.65, "rev-vdW-DF2": 0.85, "RPBE": 1.27, "ωB97M-V": 0.93}, "agreement": "The slab's 4 methods with dispersion agree on the sign, and span 0.28 eV, or 37% of r²SCAN+rVV10's value. RPBE, without dispersion, has the same sign as r²SCAN+rVV10.", "zero_point_term_to_add_eV": {"r²SCAN+rVV10": 0.0}}, {"quantity": "reverse barrier", "definition": "The energy of the saddle less that of the path's end.", "eV": {"r²SCAN+rVV10": 0.86, "HSE06-D3(BJ)": 0.9, "rev-vdW-DF2": 0.78, "RPBE": 0.74, "ωB97M-V": 1.04}, "agreement": "The slab's 4 methods with dispersion span 0.26 eV, or 30% of r²SCAN+rVV10's value.", "zero_point_term_to_add_eV": {"r²SCAN+rVV10": -0.02}}, {"quantity": "largest rise", "definition": "Each method's own largest rise from one state to a later one, between the reactants and the products, among the states that it calculated. In r²SCAN+rVV10 it's from the path's start to the saddle.", "eV": {"r²SCAN+rVV10": 1.01, "HSE06-D3(BJ)": 0.97, "rev-vdW-DF2": 1.05, "RPBE": 1.27, "ωB97M-V": 1.21}, "agreement": "The slab's 4 methods with dispersion span 0.24 eV, or 24% of r²SCAN+rVV10's value.", "zero_point_term_to_add_eV": {"r²SCAN+rVV10": -0.03}}, {"quantity": "adsorption energy", "definition": "The energy of the path's start less that of the reactants apart. It's negative where the gas binds, before it reacts. Only places near the reacting sites were searched.", "eV": {"r²SCAN+rVV10": -0.24, "HSE06-D3(BJ)": -0.32, "rev-vdW-DF2": -0.2, "RPBE": 0.11, "ωB97M-V": -0.28}, "agreement": "The slab's 4 methods with dispersion agree on the sign, and span 0.12 eV, or 50% of r²SCAN+rVV10's value. RPBE, without dispersion, has the opposite sign to r²SCAN+rVV10.", "zero_point_term_to_add_eV": {"r²SCAN+rVV10": 0.03}}, {"quantity": "reaction energy", "definition": "The energy of the path's end less that of the reactants apart. It's negative where the step releases energy. The product is the minimum in which this path ends, and may not be the lowest.", "eV": {"r²SCAN+rVV10": -0.1, "HSE06-D3(BJ)": -0.25, "rev-vdW-DF2": 0.07, "RPBE": 0.53, "ωB97M-V": -0.11}, "agreement": "The slab's 4 methods with dispersion disagree on the sign, and span 0.32 eV. RPBE, without dispersion, has the opposite sign to r²SCAN+rVV10.", "zero_point_term_to_add_eV": {"r²SCAN+rVV10": 0.02}}, {"quantity": "reaction energy to the lowest product found", "definition": "The same equation's energy, to the lowest product of a separate search over sites and conformers, which a learned potential proposed and DFT relaxed. No path to that product was calculated. This case's series take this value. Its route or site, before it relaxed: SiH₃ goes to the In atom and H to the P atom. In it In4 is bonded to P17, Si103, P14 and P13; P13 is bonded to H104, In3, In25 and In4; Si103 is bonded to H105, H106, H107 and In4; H104 is bonded to P13.", "eV": {"r²SCAN+rVV10": -0.43, "HSE06-D3(BJ)": -0.57, "rev-vdW-DF2": -0.29, "RPBE": -0.08, "ωB97M-V": -0.44}, "agreement": "The slab's 4 methods with dispersion agree on the sign, and span 0.28 eV, or 65% of r²SCAN+rVV10's value. RPBE, without dispersion, has the same sign as r²SCAN+rVV10."}], "rate_constants": {"about": "log₁₀ of rates in s⁻¹ over one saddle at one site, by harmonic transition-state theory. Each takes its method's energies, and r²SCAN+rVV10's quantum vibrations of the atoms that the zero-point terms cover, with those under 50 cm⁻¹ raised to that. The spread is that of the methods with dispersion. It isn't the whole error, since tunnelling, other paths, anharmonic motion and the other atoms' entropy are left out. None is given where a barrier is too low for the theory, or from a molecule that the method binds by under 3kT. They haven't been checked against measurements, and aren't rates of growth or etching.", "tables": [{"of": "From the gas over the saddle. It's for a free site and an ideal gas at 1 Torr, and holds while adsorbed molecules mostly desorb again. None is given where they would mostly fill the site.", "rates": [{"celsius": 400, "log10_per_second": {"r²SCAN+rVV10": -3.0, "HSE06-D3(BJ)": -2.2, "rev-vdW-DF2": -3.7, "RPBE": -6.9, "ωB97M-V": -4.3}, "spread_in_decades": 2.1}, {"celsius": 550, "log10_per_second": {"r²SCAN+rVV10": -1.9, "HSE06-D3(BJ)": -1.2, "rev-vdW-DF2": -2.4, "RPBE": -5.0, "ωB97M-V": -2.9}, "spread_in_decades": 1.7}, {"celsius": 700, "log10_per_second": {"r²SCAN+rVV10": -1.1, "HSE06-D3(BJ)": -0.5, "rev-vdW-DF2": -1.5, "RPBE": -3.7, "ωB97M-V": -1.9}, "spread_in_decades": 1.4}]}, {"of": "From the path's start over the saddle. The molecule can desorb instead, so this doesn't rank gases by how readily they react.", "rates": [{"celsius": 400, "log10_per_second": {"r²SCAN+rVV10": 4.1, "HSE06-D3(BJ)": 4.4, "rev-vdW-DF2": null, "RPBE": null, "ωB97M-V": 2.7}}, {"celsius": 550, "log10_per_second": {"r²SCAN+rVV10": null, "HSE06-D3(BJ)": 5.7, "rev-vdW-DF2": null, "RPBE": null, "ωB97M-V": 4.2}}, {"celsius": 700, "log10_per_second": {"r²SCAN+rVV10": null, "HSE06-D3(BJ)": 6.5, "rev-vdW-DF2": null, "RPBE": null, "ωB97M-V": null}}]}, {"of": "Backwards from the path's end over the saddle.", "rates": [{"celsius": 400, "log10_per_second": {"r²SCAN+rVV10": 6.4, "HSE06-D3(BJ)": 6.1, "rev-vdW-DF2": 7.0, "RPBE": 7.3, "ωB97M-V": 5.1}, "spread_in_decades": 1.9}, {"celsius": 550, "log10_per_second": {"r²SCAN+rVV10": 7.6, "HSE06-D3(BJ)": 7.3, "rev-vdW-DF2": 8.0, "RPBE": 8.3, "ωB97M-V": 6.5}, "spread_in_decades": 1.5}, {"celsius": 700, "log10_per_second": {"r²SCAN+rVV10": 8.4, "HSE06-D3(BJ)": 8.2, "rev-vdW-DF2": 8.8, "RPBE": 9.0, "ωB97M-V": 7.5}, "spread_in_decades": 1.3}]}]}, "states": {"about": "All of these are r²SCAN+rVV10's, unless a key names another method. An atom's number is its place in the cell, and a bonded neighbour is any atom within about 1.3 times the sum of the covalent radii, which at a saddle can be a mere contact. Energies count from the surface before the step, with any arriving gas far away. An imaginary wavenumber is from DFT's curvature along a direction that the optimiser's model gave, so its size is a lower limit. Stiff vibrations are the harmonic ones above 1300 cm⁻¹, of the atoms around the reacting bonds alone. A slab's gap and edges are those of the whole thin slab at its k-points, surface states and underside included, so they aren't the material's own. Those points omit Γ, so they can overstate even the slab's gap, and serve only to compare states. Where a molecule has no bound empty level, its LUMO is a state of its box. The dipole is the whole cell's, and is positive where its positive end is on top.", "in_order": [{"state": "the surface before the step", "is": "a minimum", "bonded_neighbours_Å": {"In4": "P13 2.50, P17 2.50, P14 2.59", "P13": "In3 2.50, In4 2.50, In25 2.60"}, "bader_charges_e": {"In4": 0.82, "P13": -0.75}, "gap_eV": {"r²SCAN+rVV10": 1.49, "HSE06-D3(BJ)": 1.88}, "band_edges_from_the_vacuum_eV": {"r²SCAN+rVV10": {"highest_filled": -4.51, "lowest_empty": -3.02}, "HSE06-D3(BJ)": {"highest_filled": -4.69, "lowest_empty": -2.81}}, "dipole_e_Å": 0.15}, {"state": "the arriving gas", "is": "a molecule of SiH₄", "lengths_Å": {"Si103–H104": 1.48}, "stiff_vibrations_per_cm": [2237, 2242, 2243, 2244], "bonded_neighbours_Å": {"Si103": "H106 1.48, H105 1.48, H104 1.48, H107 1.48", "H104": "Si103 1.48"}, "bader_charges_e": {"Si103": 2.77, "H104": -0.69}, "homo_lumo_gap_eV": {"r²SCAN+rVV10": 8.81, "HSE06-D3(BJ)": 9.0}}, {"state": "the path's start", "is": "a minimum", "energy_eV": -0.24, "lengths_Å": {"Si103–P13": 3.81, "H104–In4": 2.55, "Si103–H104": 1.5}, "stiff_vibrations_per_cm": [2144, 2226, 2245, 2256], "bonded_neighbours_Å": {"In4": "P17 2.50, P13 2.51, P14 2.59", "P13": "In3 2.50, In4 2.51, In25 2.59", "Si103": "H106 1.48, H105 1.48, H107 1.48, H104 1.50", "H104": "Si103 1.50"}, "bader_charges_e": {"In4": 0.85, "P13": -0.76, "Si103": 2.76, "H104": -0.7, "sum over the atoms from the gas": -0.01}, "gap_eV": {"r²SCAN+rVV10": 1.5, "HSE06-D3(BJ)": 1.88}, "dipole_e_Å": 0.25}, {"state": "the saddle", "is": "a saddle", "energy_eV": 0.76, "lengths_Å": {"Si103–P13": 2.56, "H104–In4": 1.97, "Si103–H104": 1.68}, "angles_deg": {"H104–Si103–P13": 78, "Si103–H104–In4": 127}, "imaginary_wavenumber_per_cm": 286, "stiff_vibrations_per_cm": [1429, 2097, 2127, 2158], "bonded_neighbours_Å": {"In4": "H104 1.97, P17 2.51, P13 2.54, P14 2.59", "P13": "In3 2.50, In4 2.54, In25 2.57, Si103 2.56", "Si103": "H106 1.49, H105 1.50, H107 1.50, H104 1.68, P13 2.56", "H104": "Si103 1.68, In4 1.97"}, "bader_charges_e": {"In4": 0.93, "P13": -0.95, "Si103": 2.6, "H104": -0.6, "sum over the atoms from the gas": -0.07}, "gap_eV": {"r²SCAN+rVV10": 1.5, "HSE06-D3(BJ)": 1.9}, "dipole_e_Å": -0.04}, {"state": "the path's end", "is": "a minimum", "energy_eV": -0.1, "lengths_Å": {"Si103–P13": 2.25, "H104–In4": 1.74, "Si103–H104": 3.22}, "stiff_vibrations_per_cm": [1724, 2175, 2227, 2248], "bonded_neighbours_Å": {"In4": "H104 1.74, P17 2.52, P13 2.63, P14 2.63", "P13": "Si103 2.25, In3 2.52, In4 2.63, In25 2.63", "Si103": "H105 1.48, H107 1.48, H106 1.49, P13 2.25", "H104": "In4 1.74"}, "bader_charges_e": {"In4": 0.97, "P13": -1.24, "Si103": 2.64, "H104": -0.37, "sum over the atoms from the gas": 0.21}, "gap_eV": {"r²SCAN+rVV10": 1.52, "HSE06-D3(BJ)": 1.92}, "dipole_e_Å": -0.02}]}, "structures": {"about": "Positions in Å of the reacting groups and the atoms that hold them, with the vacuum along +z. The slab is periodic in its plane, so two bonded atoms may be printed a cell apart. The minima and saddles are r²SCAN+rVV10's.", "the path's start": "In3 13.12 2.24 17.79; In4 9.79 4.17 17.82; P13 10.66 1.82 17.71; P14 7.20 4.16 17.60; P17 10.66 6.51 17.72; In25 10.79 2.04 15.13; Si103 9.35 2.81 21.14; H104 9.62 4.06 20.37; H105 8.30 2.04 20.45; H106 10.61 2.04 21.23; H107 8.90 3.22 22.50", "the saddle": "In3 13.21 2.26 17.80; In4 9.74 4.28 18.03; P13 10.73 1.98 17.60; P14 7.19 4.19 17.60; P17 10.68 6.59 17.76; In25 10.79 2.00 15.02; Si103 10.00 1.71 20.03; H104 9.68 3.33 19.75; H105 10.16 0.24 19.79; H106 11.18 2.08 20.87; H107 8.73 1.72 20.82", "the path's end": "In3 13.34 2.30 17.84; In4 9.69 4.53 18.49; P13 10.82 2.29 17.71; P14 7.24 4.22 17.61; P17 10.71 6.69 17.68; In25 10.73 2.00 15.10; Si103 10.33 1.28 19.66; H104 9.58 4.36 20.22; H105 10.62 -0.16 19.76; H106 11.22 1.99 20.62; H107 8.93 1.56 20.02"}, "run_times": ["relaxations with the learned potential PET-MAD and D3(BJ) (102 atoms): 43 s on 8 vCPUs (AMD EPYC).", "search for the step's paths with the learned potential PET-MAD and D3(BJ) (107 atoms): 2,126 s on 16 vCPUs (AMD EPYC).", "r²SCAN+rVV10 relaxation in our DFT code, with the learned potential PET-MAD choosing the steps, 5 runs (102 to 107 atoms): 49 to 168 s each on 16 vCPUs (AMD EPYC, Intel Xeon).", "r²SCAN+rVV10 single point in our DFT code, with a search for lower electronic states, 8 runs (102 to 107 atoms): 159 to 402 s each on 16 vCPUs (AMD EPYC, Intel Xeon, Intel Xeon 6975P-C).", "r²SCAN+rVV10 relaxation of a molecule in our DFT code, with the learned potential PET-MAD choosing the steps (5 atoms): 19 s on 8 vCPUs (AMD EPYC).", "r²SCAN+rVV10 single point of a molecule in our DFT code, with a search for lower electronic states (5 atoms): 20 s on 8 vCPUs (AMD EPYC).", "r²SCAN+rVV10 search for saddles and their ends in our DFT code, with the learned potential PET-MAD choosing the steps (107 atoms): 1,304 s on 16 vCPUs (AMD EPYC).", "rev-vdW-DF2 single point of a molecule in our DFT code, with a search for lower electronic states (5 atoms): 10 s on 8 vCPUs (AMD EPYC).", "RPBE single point of a molecule in our DFT code, with a search for lower electronic states (5 atoms): 6 s on 8 vCPUs (AMD EPYC).", "HSE06-D3(BJ) single point of a molecule in our DFT code, with a search for lower electronic states (5 atoms): 15 s on 8 vCPUs (AMD EPYC).", "ωB97M-V single point of a molecule in our DFT code, with a search for lower electronic states (5 atoms): 37 s on 8 vCPUs (AMD EPYC).", "rev-vdW-DF2 single point in our DFT code, with a search for lower electronic states, 2 runs (102 to 107 atoms): 98 to 130 s each on 16 vCPUs (AMD EPYC).", "RPBE single point in our DFT code, with a search for lower electronic states, 2 runs (102 to 107 atoms): 91 to 125 s each on 16 vCPUs (AMD EPYC).", "HSE06-D3(BJ) single point in our DFT code, with a search for lower electronic states (102 atoms): 28 s on one H200.", "ωB97M-V single point in our DFT code, with a search for lower electronic states (102 atoms): 105 s on one H200.", "rev-vdW-DF2 single points on 3 structures in our DFT code, with a search for lower electronic states (107 atoms): 639 s on 16 vCPUs (AMD EPYC).", "RPBE single points on 3 structures in our DFT code, with a search for lower electronic states (107 atoms): 343 s on 16 vCPUs (AMD EPYC).", "HSE06-D3(BJ) single points on 3 structures in our DFT code, with a search for lower electronic states (107 atoms): 100 s on one H100.", "ωB97M-V single points on 3 structures in our DFT code, with a search for lower electronic states (107 atoms): 338 s on one H100.", "r²SCAN+rVV10 force constants by finite differences in our DFT code, 4 runs (102 to 107 atoms): 668 to 4,502 s each on 16 vCPUs (AMD EPYC, Intel Xeon).", "r²SCAN+rVV10 force constants by finite differences in our DFT code (5 atoms): 48 s on 8 vCPUs (AMD EPYC).", "search for the lowest product with the learned potential PET-MAD and D3(BJ) (107 atoms): 363 s on 16 vCPUs (AMD EPYC).", "HSE06-D3(BJ) single point in our DFT code, with a search for lower electronic states (107 atoms): 30 s on one H100.", "ωB97M-V single point in our DFT code, with a search for lower electronic states (107 atoms): 111 s on one H100."]}